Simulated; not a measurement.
{"formula": "Mg2Ge", "space_group": "Fm-3m", "property": "an insulator's quasiparticle gap, with spin–orbit coupling", "method": {"name": "G₀W₀ with spin–orbit coupling, starting from the crystal as relaxed in r²SCAN", "program": "dft", "run_in": "G₀W₀ with spin–orbit coupling", "as_run": ["G₀W₀ from r²SCAN, by the DFT code, on the structure that r²SCAN relaxed in the DFT code, with the screening's full dependence on frequency and without phonons. Each band edge is then moved as spin–orbit coupling moves it in r²SCAN."], "by_quantity": ["band gap, least direct gap: G₀W₀ from r²SCAN, plus r²SCAN's shift by spin–orbit coupling"], "in_general": "One step of many-body perturbation theory corrects the band edges, usually r²SCAN's. With elements beyond Ni, each then moves as spin–orbit coupling moves it in r²SCAN. Excitons and phonons are left out. On 23 heavy-atom crystals it missed measured gaps by 0.2 eV on average and 0.9 at worst, mostly too wide. Beyond those, CsF's was 0.8 too narrow. Copper's filled d levels make gaps about 1 eV too narrow, probably partly because our basis is incomplete. The DFT code calculates the quasiparticle levels, and r²SCAN's with and without the coupling. Our own scripts extrapolate the first in plane waves and k-points, interpolate them onto the crystal's denser bands, and add the coupling's effect.", "caveats": ["No parameter was fitted to measurement, but r²SCAN is G₀W₀'s usual start here because it came nearest to measured gaps in tests, which may have included this crystal."]}, "notes": ["G₀W₀ from r²SCAN, by the DFT code, on the structure that r²SCAN relaxed in the DFT code, with the screening's full dependence on frequency and without phonons. Each band edge is then moved as spin–orbit coupling moves it in r²SCAN."], "structure": {"cell": {"a": 6.367}, "sites": [["Mg", "8c", 0.25, 0.25, 0.25], ["Ge", "4a", 0, 0, 0]], "relaxed_in": "r²SCAN", "starting_structure": "a measured one from the Crystallography Open Database"}, "values": {"band_gap_by_G₀W₀_plus_r²SCAN's_shift_by_spin–orbit_coupling_in_eV": 0.69, "least_direct_gap_by_G₀W₀_plus_r²SCAN's_shift_by_spin–orbit_coupling_in_eV": 1.86, "excess_of_the_least_direct_gap_over_the_band_gap_by_G₀W₀_plus_r²SCAN's_shift_by_spin–orbit_coupling_in_eV": 1.17}, "notes_on_the_results": {"notes": ["Band gap in G₀W₀, with spin–orbit coupling: 0.69 eV, indirect, from Γ to X. The least direct gap is 1.86 eV, at Γ. Without the coupling the band gap is 0.76 eV. The steps and the error that follow are of that gap.", "In r²SCAN, G₀W₀'s two edge states lie 0.43 eV apart. With bare exact exchange in place of r²SCAN's exchange and correlation they would lie 4.4 eV apart, so screening takes back 3.7 eV. The quasiparticles' weights Z are 0.77 at the top and 0.78 at the bottom.", "Convergence: 216 k-points, with the screening and the empty bands cut off at 100 eV, give an unconverged 0.57 eV. Extrapolating the mesh, from 64 and 216 points, changes that by +0.03 eV. Extrapolating the basis, by runs with harder PAW files and cutoffs of up to 600 eV on a coarser mesh, changes it by +0.16 eV. The numerical error is about ±0.06 eV, mostly from the basis."], "on_the_method": {"caveats": ["The numerical error is about ±0.06 eV, mostly from the basis."], "uncertainty_of_the_calculation": {"band gap": "0.06 eV"}}}, "run_times": {"this_calculation": ["G₀W₀@r²SCAN quasiparticle energies with their ground state, 6 runs (3 atoms): from 2 s (2×2×2 k-mesh, 164 bands, 100 eV screening cutoff) to 9.2 min (2×2×2 k-mesh, 2,171 bands, 600 eV screening cutoff) on 4 vCPUs (Intel Xeon), summing to 14 min.", "r²SCAN single point with band energies (3 atoms, 7×7×7 k-mesh, bands at 13 k-points): 4 s on 4 vCPUs (Intel Xeon).", "r²SCAN+SOC single point with band energies (3 atoms, 6×6×6 k-mesh, with a search for the band edges over many further k-points): 15 s on 4 vCPUs (Intel Xeon).", "Together these used 56 vCPU-minutes."]}}